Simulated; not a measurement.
{"formula": "Sr2PbMnO6", "space_group": "P2_1/c", "property": "orbital make-up of the electronic states", "method": {"name": "r²SCAN+U (U = 1.7 eV on Mn), with Löwdin's projections of the states", "program": "our DFT code", "known_error": "In our tests on eleven compounds of Cr to Ni, VASP's U, which acts on other orbitals than our DFT code's, gave the d states 1 to 9 points more of the valence edge, in one made the lowest empty state another band's, and moved the d states' centre up by up to 0.4 eV and the anion's p down by up to 0.6 in the five where those were compared, while another choice of orbitals often changes a share by 10 to 60% of itself."}, "notes": ["Our DFT code projects the states on free atoms' orbitals, made orthogonal by Löwdin's method, and our own script averages over energy, so counts and shares are approximate.", "A shell's centre is the mean energy of the middle 80% of its filled states, over all its element's atoms, and its marks are the means around their 10% and 90% points. Its count includes its share of the bonds, so a formally empty shell has one too.", "What a shell has below the lowest energy that is counted, as in the 2s bands of N, O and F, is left out, so its count can be short.", "Energies are from the valence-band top, and states are counted down to −12 eV, or −17 for Pb 6s. A shell may have gaps between its marks, so its centre is a mean and needn't be a level. Weight in a distant band can pull a mark far out, and the centre too.", "The U lowers the filled states of the shell that it acts on and raises the empty ones, so these figures depend on its size.", "The shares of the highest filled and the lowest empty state are means over any states that are degenerate with them. Those within 0.3 eV can differ, since a flatter band nearby can outweigh that state.", "The rest of the states lies in shells that aren't named, such as most elements' outer s, or in no orbital, as between the atoms. Most metals' empty p shells aren't projected on, so their neighbours' counts and shares take in part of that weight.", "The empty d shell of Sr is projected on for the shares, and not for the counts.", "The d shell of Sr is wide enough to take in part of the neighbours' states, so its weight in the filled states can be too high.", "These states are calculated without spin–orbit coupling, which would split Pb 6p.", "The remaining notes are on the crystal's structure and ground state.", "In our tests on oxides, the gap in r²SCAN with a U missed measured ones by 0.5 eV on average, and was about as often too wide as too narrow.", "r²SCAN+U can choose the wrong magnetic order, or give one to a crystal that really has none."], "values": {"filled_shells": {"Pb 6s": {"electrons_per_atom": 0.9, "centre_eV": -7.27, "lower_mark_eV": -7.5, "upper_mark_eV": -4.9}, "Pb 6p": {"electrons_per_atom": 0.9, "centre_eV": -3.52, "lower_mark_eV": -4.6, "upper_mark_eV": -1.1}, "Mn 3d": {"electrons_per_atom": 4.8, "centre_eV": -3.45, "lower_mark_eV": -4.7, "upper_mark_eV": -0.8}, "O 2p": {"electrons_per_atom": 5.1, "centre_eV": -1.65, "lower_mark_eV": -4.3, "upper_mark_eV": -0.2}}, "shares_within_0.3_eV_of_the_valence_band_top_percent": {"O 2p": 92, "Mn 3d": 4, "Sr 4d": 2, "the rest": 2}, "shares_within_0.3_eV_of_the_conduction_band_bottom_percent": {"O 2p": 43, "Mn 3d": 34, "Pb 6s": 12, "Sr 4d": 1, "Pb 6p": 1, "the rest": 9}, "shares_of_the_highest_filled_state_percent": {"O 2p": 95, "Sr 4d": 2, "the rest": 2}, "shares_of_the_lowest_empty_state_percent": {"O 2p": 44, "Mn 3d": 34, "Pb 6s": 13, "Sr 4d": 2, "the rest": 8}, "other_spins_edge_below_the_valence_band_top_eV": 0.03, "other_spins_edge_above_the_conduction_band_bottom_eV": 0.75, "top_and_bottom_have_opposite_spins": true}, "structure": {"cell": {"a": 5.677, "b": 5.657, "c": 9.78, "beta": 125.17}, "sites": [["Sr", "4e", 0.257, 0.028, 0.7512], ["Pb", "2a", 0, 0, 0], ["Mn", "2d", 0.5, 0, 0.5], ["O", "4e", 0.1968, 0.0117, 0.2652], ["O", "4e", 0.2704, 0.7051, 0.036], ["O", "4e", 0.3342, 0.2325, 0.0367]], "relaxed_in": "r²SCAN+U (U = 1.7 eV on Mn)", "starting_structure": "a calculated one from the Alexandria database"}, "ground_state": {"method": "r²SCAN+U", "program": "our DFT code", "energy_above_hull_meV_per_atom": 50, "magnetic_order": "ferromagnetic"}, "run_times": {"this_property": ["Our DFT code, r²SCAN+U single point with density of states, 2 runs (20 atoms, 100 k-points, 700-point k-mesh for the density of states, spin-polarised): 80 s to 2.4 min each on 16 vCPUs.", "Of these, the runs added for the analysis of the shells (methods run: r²SCAN+U) used 21 vCPU-minutes.", "Of these, the runs added for the analysis of the band edges (methods run: r²SCAN+U) used 39 vCPU-minutes.", "A calculation may also rest on runs that weren't added for it."]}}